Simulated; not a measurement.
{"series": "on β-Si₃N₄(0001) with 6.0 NH₂ and 6.0 NH per nm²: NH₃ replaces one NEtMe of grafted Hf(NEtMe)₄ after another", "what_changes": "the number of ligands already replaced", "about": "These values are gathered from the members' own records, and the series may have further members that aren't given here. A pair of members is compared in the methods that have both. The methods disagree on it if two put it in opposite orders, each by more than any stated margin, and it's otherwise too close to tell if one is within that margin. Signs are counted likewise. A percentage is null where the mean size is within the margin. Agreement between methods doesn't show that they're right.", "quantities": [{"quantity": "the barrier from the lowest earlier minimum on the surface to the saddle, in eV", "methods_and_checks": ["Plane-wave PAW DFT on slabs in the DFT code, with no zero-point terms. A learned potential proposed the structures, r²SCAN+rVV10 converged them, and any other method is a single point on those. This sort of step missed our check against measurements. Against 4 measured apparent activation energies, of silanes with silica's OH and of water with Al–CH₃, with zero-point terms added, r²SCAN+rVV10 was off by 0.27 eV on average (31% of their mean size), and too low in 2. On the same structures the error was 0.26 eV (30%) in HSE06-D3(BJ), 0.28 eV (33%) in rev-vdW-DF2, 0.48 eV (56%) in RPBE. Of 5 differences over 0.3 eV between those cases, r²SCAN+rVV10 had the right sign in 3, and was off by 0.45 eV (55%) on average. One reference was measured in supercritical CO₂, and one is our slope through two measured rates. No barrier of a metal precursor, or on a nitride, was checked. As a rough test of energies, one molecule's ligand exchanges in r²SCAN+rVV10 released this share of a whole cycle's measured heat, which includes the film's condensation: 72% for Al₂O₃. RPBE has no dispersion term, so can put a state that dispersion binds, as it does a large adsorbed molecule, far too high. The methods' agreement is therefore also counted without it."], "members": [{"member": "0", "r²SCAN+rVV10": 0.97, "HSE06-D3(BJ)": 1.02, "rev-vdW-DF2": 0.95, "RPBE": 1.17, "ωB97M-V": 1.03}, {"member": "1", "r²SCAN+rVV10": 0.87, "HSE06-D3(BJ)": 0.88, "rev-vdW-DF2": 0.82, "RPBE": 0.49, "ωB97M-V": 1.02}, {"member": "2", "note": "Its own record lists a doubt.", "r²SCAN+rVV10": 0.82, "HSE06-D3(BJ)": 0.84, "rev-vdW-DF2": 0.8, "RPBE": 0.66, "ωB97M-V": 0.94}], "agreement": {"margin": 0.03, "all methods but RPBE": {"on_each_member's_sign": {"agree": 3, "disagree": 0}, "on_each_pair's_order": {"agree": 1, "disagree": 0, "too_close_to_tell": 2}}, "all methods": {"on_each_member's_sign": {"agree": 3, "disagree": 0}, "on_each_pair's_order": {"agree": 1, "disagree": 1, "too_close_to_tell": 1}}, "HSE06-D3(BJ) against r²SCAN+rVV10": {"on_each_member's_sign": {"agree": 3, "disagree": 0}, "on_each_pair's_order": {"agree": 3, "disagree": 0}, "mean_difference": 0.0267, "mean_absolute_difference_as_percent_of_the_mean_size": 3.0, "mean_absolute_difference_in_changes_between_members_as_percent_of_their_mean_size": 26.7}, "rev-vdW-DF2 against r²SCAN+rVV10": {"on_each_member's_sign": {"agree": 3, "disagree": 0}, "on_each_pair's_order": {"agree": 2, "disagree": 0, "too_close_to_tell": 1}, "mean_difference": -0.03, "mean_absolute_difference_as_percent_of_the_mean_size": 3.4, "mean_absolute_difference_in_changes_between_members_as_percent_of_their_mean_size": 20.0}, "ωB97M-V against r²SCAN+rVV10": {"on_each_member's_sign": {"agree": 3, "disagree": 0}, "on_each_pair's_order": {"agree": 2, "disagree": 0, "too_close_to_tell": 1}, "mean_difference": 0.11, "mean_absolute_difference_as_percent_of_the_mean_size": 12.4, "mean_absolute_difference_in_changes_between_members_as_percent_of_their_mean_size": 60.0}, "RPBE against r²SCAN+rVV10": {"on_each_member's_sign": {"agree": 3, "disagree": 0}, "on_each_pair's_order": {"agree": 2, "disagree": 1}, "mean_difference": -0.113, "mean_absolute_difference_as_percent_of_the_mean_size": 27.8, "mean_absolute_difference_in_changes_between_members_as_percent_of_their_mean_size": 386.7}}}, {"quantity": "the largest rise on the whole way from the reactants to the products, any desorption included, in eV", "methods_and_checks": ["Plane-wave PAW DFT on slabs in the DFT code, with no zero-point terms. A learned potential proposed the structures, r²SCAN+rVV10 converged them, and any other method is a single point on those. This sort of step missed our check against measurements. Against 4 measured apparent activation energies, of silanes with silica's OH and of water with Al–CH₃, with zero-point terms added, r²SCAN+rVV10 was off by 0.27 eV on average (31% of their mean size), and too low in 2. On the same structures the error was 0.26 eV (30%) in HSE06-D3(BJ), 0.28 eV (33%) in rev-vdW-DF2, 0.48 eV (56%) in RPBE. Of 5 differences over 0.3 eV between those cases, r²SCAN+rVV10 had the right sign in 3, and was off by 0.45 eV (55%) on average. One reference was measured in supercritical CO₂, and one is our slope through two measured rates. No barrier of a metal precursor, or on a nitride, was checked. As a rough test of energies, one molecule's ligand exchanges in r²SCAN+rVV10 released this share of a whole cycle's measured heat, which includes the film's condensation: 72% for Al₂O₃. RPBE has no dispersion term, so can put a state that dispersion binds, as it does a large adsorbed molecule, far too high. The methods' agreement is therefore also counted without it."], "members": [{"member": "0", "r²SCAN+rVV10": 0.97, "HSE06-D3(BJ)": 1.02, "rev-vdW-DF2": 0.95, "RPBE": 1.17, "ωB97M-V": 1.03}, {"member": "1", "r²SCAN+rVV10": 1.04, "HSE06-D3(BJ)": 0.96, "rev-vdW-DF2": 0.88, "RPBE": 0.49, "ωB97M-V": 1.07}, {"member": "2", "note": "Its own record lists a doubt.", "r²SCAN+rVV10": 0.87, "HSE06-D3(BJ)": 0.84, "rev-vdW-DF2": 0.8, "RPBE": 0.66, "ωB97M-V": 0.94}], "agreement": {"margin": 0.03, "all methods but RPBE": {"on_each_member's_sign": {"agree": 3, "disagree": 0}, "on_each_pair's_order": {"agree": 2, "disagree": 1}}, "all methods": {"on_each_member's_sign": {"agree": 3, "disagree": 0}, "on_each_pair's_order": {"agree": 1, "disagree": 2}}, "HSE06-D3(BJ) against r²SCAN+rVV10": {"on_each_member's_sign": {"agree": 3, "disagree": 0}, "on_each_pair's_order": {"agree": 2, "disagree": 1}, "mean_difference": -0.02, "mean_absolute_difference_as_percent_of_the_mean_size": 5.6, "mean_absolute_difference_in_changes_between_members_as_percent_of_their_mean_size": 76.5}, "rev-vdW-DF2 against r²SCAN+rVV10": {"on_each_member's_sign": {"agree": 3, "disagree": 0}, "on_each_pair's_order": {"agree": 2, "disagree": 1}, "mean_difference": -0.0833, "mean_absolute_difference_as_percent_of_the_mean_size": 8.7, "mean_absolute_difference_in_changes_between_members_as_percent_of_their_mean_size": 82.4}, "ωB97M-V against r²SCAN+rVV10": {"on_each_member's_sign": {"agree": 3, "disagree": 0}, "on_each_pair's_order": {"agree": 3, "disagree": 0}, "mean_difference": 0.0533, "mean_absolute_difference_as_percent_of_the_mean_size": 5.6, "mean_absolute_difference_in_changes_between_members_as_percent_of_their_mean_size": 23.5}, "RPBE against r²SCAN+rVV10": {"on_each_member's_sign": {"agree": 3, "disagree": 0}, "on_each_pair's_order": {"agree": 1, "disagree": 2}, "mean_difference": -0.187, "mean_absolute_difference_as_percent_of_the_mean_size": 33.3, "mean_absolute_difference_in_changes_between_members_as_percent_of_their_mean_size": 441.2}}}, {"quantity": "the saddle's energy from the gas, in eV", "methods_and_checks": ["Plane-wave PAW DFT on slabs in the DFT code, with no zero-point terms. A learned potential proposed the structures, r²SCAN+rVV10 converged them, and any other method is a single point on those. This sort of step missed our check against measurements. Against 4 measured apparent activation energies, of silanes with silica's OH and of water with Al–CH₃, with zero-point terms added, r²SCAN+rVV10 was off by 0.27 eV on average (31% of their mean size), and too low in 2. On the same structures the error was 0.26 eV (30%) in HSE06-D3(BJ), 0.28 eV (33%) in rev-vdW-DF2, 0.48 eV (56%) in RPBE. Of 5 differences over 0.3 eV between those cases, r²SCAN+rVV10 had the right sign in 3, and was off by 0.45 eV (55%) on average. One reference was measured in supercritical CO₂, and one is our slope through two measured rates. No barrier of a metal precursor, or on a nitride, was checked. As a rough test of energies, one molecule's ligand exchanges in r²SCAN+rVV10 released this share of a whole cycle's measured heat, which includes the film's condensation: 72% for Al₂O₃. RPBE has no dispersion term, so can put a state that dispersion binds, as it does a large adsorbed molecule, far too high. The methods' agreement is therefore also counted without it."], "members": [{"member": "0", "r²SCAN+rVV10": 0.26, "HSE06-D3(BJ)": 0.31, "rev-vdW-DF2": 0.32, "RPBE": 0.76, "ωB97M-V": 0.41}, {"member": "1", "r²SCAN+rVV10": 0.27, "HSE06-D3(BJ)": 0.28, "rev-vdW-DF2": 0.28, "RPBE": 0.43, "ωB97M-V": 0.46}, {"member": "2", "note": "Its own record lists a doubt.", "r²SCAN+rVV10": 0.23, "HSE06-D3(BJ)": 0.24, "rev-vdW-DF2": 0.27, "RPBE": 0.59, "ωB97M-V": 0.38}], "agreement": {"margin": 0.03, "all methods but RPBE": {"on_each_member's_sign": {"agree": 3, "disagree": 0}, "on_each_pair's_order": {"agree": 0, "disagree": 1, "too_close_to_tell": 2}}, "all methods": {"on_each_member's_sign": {"agree": 3, "disagree": 0}, "on_each_pair's_order": {"agree": 0, "disagree": 2, "too_close_to_tell": 1}}, "HSE06-D3(BJ) against r²SCAN+rVV10": {"on_each_member's_sign": {"agree": 3, "disagree": 0}, "on_each_pair's_order": {"agree": 1, "disagree": 0, "too_close_to_tell": 2}, "mean_difference": 0.0233, "mean_absolute_difference_as_percent_of_the_mean_size": 9.2, "mean_absolute_difference_in_changes_between_members_as_percent_of_their_mean_size": null}, "rev-vdW-DF2 against r²SCAN+rVV10": {"on_each_member's_sign": {"agree": 3, "disagree": 0}, "on_each_pair's_order": {"agree": 0, "disagree": 0, "too_close_to_tell": 3}, "mean_difference": 0.0367, "mean_absolute_difference_as_percent_of_the_mean_size": 14.5, "mean_absolute_difference_in_changes_between_members_as_percent_of_their_mean_size": null}, "ωB97M-V against r²SCAN+rVV10": {"on_each_member's_sign": {"agree": 3, "disagree": 0}, "on_each_pair's_order": {"agree": 1, "disagree": 0, "too_close_to_tell": 2}, "mean_difference": 0.163, "mean_absolute_difference_as_percent_of_the_mean_size": 64.5, "mean_absolute_difference_in_changes_between_members_as_percent_of_their_mean_size": null}, "RPBE against r²SCAN+rVV10": {"on_each_member's_sign": {"agree": 3, "disagree": 0}, "on_each_pair's_order": {"agree": 0, "disagree": 1, "too_close_to_tell": 2}, "mean_difference": 0.34, "mean_absolute_difference_as_percent_of_the_mean_size": 134.2, "mean_absolute_difference_in_changes_between_members_as_percent_of_their_mean_size": null}}}, {"quantity": "the adsorption energy, in eV", "methods_and_checks": ["Plane-wave PAW DFT on slabs in the DFT code, with no zero-point terms. A learned potential proposed the structures, r²SCAN+rVV10 converged them, and any other method is a single point on those. This sort of step missed our check against measurements. Against 4 measured apparent activation energies, of silanes with silica's OH and of water with Al–CH₃, with zero-point terms added, r²SCAN+rVV10 was off by 0.27 eV on average (31% of their mean size), and too low in 2. On the same structures the error was 0.26 eV (30%) in HSE06-D3(BJ), 0.28 eV (33%) in rev-vdW-DF2, 0.48 eV (56%) in RPBE. Of 5 differences over 0.3 eV between those cases, r²SCAN+rVV10 had the right sign in 3, and was off by 0.45 eV (55%) on average. One reference was measured in supercritical CO₂, and one is our slope through two measured rates. No barrier of a metal precursor, or on a nitride, was checked. As a rough test of energies, one molecule's ligand exchanges in r²SCAN+rVV10 released this share of a whole cycle's measured heat, which includes the film's condensation: 72% for Al₂O₃. RPBE has no dispersion term, so can put a state that dispersion binds, as it does a large adsorbed molecule, far too high. The methods' agreement is therefore also counted without it."], "members": [{"member": "0", "note": "In its adsorbed state a bond of the surface's own has already changed.", "r²SCAN+rVV10": -0.7, "HSE06-D3(BJ)": -0.71, "rev-vdW-DF2": -0.64, "RPBE": -0.41, "ωB97M-V": -0.62}, {"member": "1", "r²SCAN+rVV10": -0.59, "HSE06-D3(BJ)": -0.6, "rev-vdW-DF2": -0.53, "RPBE": -0.06, "ωB97M-V": -0.56}, {"member": "2", "note": "Its own record lists a doubt.", "r²SCAN+rVV10": -0.59, "HSE06-D3(BJ)": -0.6, "rev-vdW-DF2": -0.53, "RPBE": -0.07, "ωB97M-V": -0.56}], "agreement": {"margin": 0.03, "all methods but RPBE": {"on_each_member's_sign": {"agree": 3, "disagree": 0}, "on_each_pair's_order": {"agree": 2, "disagree": 0, "too_close_to_tell": 1}}, "all methods": {"on_each_member's_sign": {"agree": 3, "disagree": 0}, "on_each_pair's_order": {"agree": 2, "disagree": 0, "too_close_to_tell": 1}}, "HSE06-D3(BJ) against r²SCAN+rVV10": {"on_each_member's_sign": {"agree": 3, "disagree": 0}, "on_each_pair's_order": {"agree": 2, "disagree": 0, "too_close_to_tell": 1}, "mean_difference": -0.01, "mean_absolute_difference_as_percent_of_the_mean_size": 1.6, "mean_absolute_difference_in_changes_between_members_as_percent_of_their_mean_size": 0.0}, "rev-vdW-DF2 against r²SCAN+rVV10": {"on_each_member's_sign": {"agree": 3, "disagree": 0}, "on_each_pair's_order": {"agree": 2, "disagree": 0, "too_close_to_tell": 1}, "mean_difference": 0.06, "mean_absolute_difference_as_percent_of_the_mean_size": 9.6, "mean_absolute_difference_in_changes_between_members_as_percent_of_their_mean_size": 0.0}, "ωB97M-V against r²SCAN+rVV10": {"on_each_member's_sign": {"agree": 3, "disagree": 0}, "on_each_pair's_order": {"agree": 2, "disagree": 0, "too_close_to_tell": 1}, "mean_difference": 0.0467, "mean_absolute_difference_as_percent_of_the_mean_size": 7.4, "mean_absolute_difference_in_changes_between_members_as_percent_of_their_mean_size": 45.5}, "RPBE against r²SCAN+rVV10": {"on_each_member's_sign": {"agree": 3, "disagree": 0}, "on_each_pair's_order": {"agree": 2, "disagree": 0, "too_close_to_tell": 1}, "mean_difference": 0.447, "mean_absolute_difference_as_percent_of_the_mean_size": 71.3, "mean_absolute_difference_in_changes_between_members_as_percent_of_their_mean_size": 218.2}}}, {"quantity": "the reaction energy, in eV", "methods_and_checks": ["Plane-wave PAW DFT on slabs in the DFT code, with no zero-point terms. A learned potential proposed the structures, r²SCAN+rVV10 converged them, and any other method is a single point on those. This sort of step missed our check against measurements. Against 4 measured apparent activation energies, of silanes with silica's OH and of water with Al–CH₃, with zero-point terms added, r²SCAN+rVV10 was off by 0.27 eV on average (31% of their mean size), and too low in 2. On the same structures the error was 0.26 eV (30%) in HSE06-D3(BJ), 0.28 eV (33%) in rev-vdW-DF2, 0.48 eV (56%) in RPBE. Of 5 differences over 0.3 eV between those cases, r²SCAN+rVV10 had the right sign in 3, and was off by 0.45 eV (55%) on average. One reference was measured in supercritical CO₂, and one is our slope through two measured rates. No barrier of a metal precursor, or on a nitride, was checked. As a rough test of energies, one molecule's ligand exchanges in r²SCAN+rVV10 released this share of a whole cycle's measured heat, which includes the film's condensation: 72% for Al₂O₃. RPBE has no dispersion term, so can put a state that dispersion binds, as it does a large adsorbed molecule, far too high. The methods' agreement is therefore also counted without it."], "members": [{"member": "0", "note": "In RPBE another of its products lies lower.", "r²SCAN+rVV10": -0.13, "HSE06-D3(BJ)": -0.13, "rev-vdW-DF2": -0.13, "RPBE": -0.57, "ωB97M-V": -0.1}, {"member": "1", "note": "In RPBE another of its products lies lower.", "r²SCAN+rVV10": 0.22, "HSE06-D3(BJ)": 0.22, "rev-vdW-DF2": 0.22, "RPBE": -0.24, "ωB97M-V": 0.22}, {"member": "2", "note": "Its own record lists a doubt. In RPBE another of its products lies lower.", "r²SCAN+rVV10": 0.18, "HSE06-D3(BJ)": 0.16, "rev-vdW-DF2": 0.17, "RPBE": -0.33, "ωB97M-V": 0.18}], "agreement": {"margin": 0.03, "all methods but RPBE": {"on_each_member's_sign": {"agree": 3, "disagree": 0}, "on_each_pair's_order": {"agree": 3, "disagree": 0}}, "all methods": {"on_each_member's_sign": {"agree": 1, "disagree": 2}, "on_each_pair's_order": {"agree": 3, "disagree": 0}}, "HSE06-D3(BJ) against r²SCAN+rVV10": {"on_each_member's_sign": {"agree": 3, "disagree": 0}, "on_each_pair's_order": {"agree": 3, "disagree": 0}, "mean_difference": -0.00667, "mean_absolute_difference_as_percent_of_the_mean_size": 3.8, "mean_absolute_difference_in_changes_between_members_as_percent_of_their_mean_size": 5.7}, "rev-vdW-DF2 against r²SCAN+rVV10": {"on_each_member's_sign": {"agree": 3, "disagree": 0}, "on_each_pair's_order": {"agree": 3, "disagree": 0}, "mean_difference": -0.00333, "mean_absolute_difference_as_percent_of_the_mean_size": 1.9, "mean_absolute_difference_in_changes_between_members_as_percent_of_their_mean_size": 2.9}, "ωB97M-V against r²SCAN+rVV10": {"on_each_member's_sign": {"agree": 3, "disagree": 0}, "on_each_pair's_order": {"agree": 3, "disagree": 0}, "mean_difference": 0.01, "mean_absolute_difference_as_percent_of_the_mean_size": 5.7, "mean_absolute_difference_in_changes_between_members_as_percent_of_their_mean_size": 8.6}, "RPBE against r²SCAN+rVV10": {"on_each_member's_sign": {"agree": 1, "disagree": 2}, "on_each_pair's_order": {"agree": 3, "disagree": 0}, "mean_difference": -0.47, "mean_absolute_difference_as_percent_of_the_mean_size": 266.0, "mean_absolute_difference_in_changes_between_members_as_percent_of_their_mean_size": 20.0}}}]}